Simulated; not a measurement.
{"formula": "TiIrPtZn", "space_group": "F-43m", "property": "relaxed structure and formation energy", "method": {"name": "r²SCAN", "program": "our DFT code", "known_error": "On alloys and other crystals with few anions or none in our tests, it missed measured formation enthalpies by 0.05 eV per atom and volumes by 1.5% on average. Its competing phases and elements may have used any of our builds. Put on one zero, their energies agreed within 0.13 meV per atom in nine of ten, but about one magnetic run in fifty ended in another state."}, "notes": ["A learned potential took the relaxation's first steps, and DFT finished it. No distortion of lower symmetry was looked for, except any that an order of spins or orbitals brings, so the crystal may be unstable against one.", "The values with spin–orbit coupling rest on a further run, with no atom moved. All the others leave it out. In our tests on six compounds, our DFT code and VASP differed by 0.01 eV per atom on average in the coupling's effect on the formation energy.", "The hull is built from a list of measured and predicted phases of these elements, in the same method. Most of those were relaxed by a learned potential and then loosely by DFT, which in a few left the potential's cell as it was.", "In our tests the cohesive energies of 22 transition metals missed by 0.4 eV per atom on average, and a compound carries its elements' errors in proportion.", "The states at the Fermi level are averaged over about 0.1 eV.", "The formation energy is relative to ω-Ti (lower in r²SCAN than its usual form), fcc Ir, fcc Pt and hcp Zn.", "Our list of phases has no other structure of this formula, so none was compared."], "structure": {"cell": {"a": 6.147}, "sites": [["Ti", "4a", 0, 0, 0], ["Ir", "4c", 0.25, 0.25, 0.25], ["Pt", "4d", 0.75, 0.75, 0.75], ["Zn", "4b", 0.5, 0.5, 0.5]], "relaxed_in": "r²SCAN", "before_relaxation": {"source": "a calculated one from the Alexandria database", "space_group": "F-43m", "cell": {"a": 6.198}, "sites": [["Ti", "4a", 0, 0, 0], ["Ir", "4c", 0.25, 0.25, 0.25], ["Pt", "4d", 0.75, 0.75, 0.75], ["Zn", "4b", 0.5, 0.5, 0.5]]}}, "values": {"formation_energy_eV_per_atom": -0.751, "energy_above_hull_meV_per_atom": 103, "cohesive_energy_eV_per_atom": 5.49, "band_gap_eV": 0.0, "states_at_fermi_level_per_eV_per_atom": 0.77, "unenhanced_sommerfeld_coefficient_mJ_per_K2_per_mol_of_atoms": 1.82, "density_g_per_cm3": 14.31, "volume_Å3_per_atom": 14.52, "magnetic_order": "none", "formation_energy_with_spin_orbit_eV_per_atom": -0.732, "band_gap_with_spin_orbit_eV": 0.0, "states_at_fermi_level_with_spin_orbit_per_eV_per_atom": 0.73, "dimensions_of_bonding": 3, "is_polar": false, "nearest_neighbours_Å": {"Ir–Zn": 2.66, "Ti–Ir": 2.66, "Ti–Pt": 2.66}, "neighbours": {"Ti": "4 Ir at 2.66 Å, 4 Pt at 2.66 Å and 6 Zn at 3.07 Å", "Ir": "4 Zn at 2.66 Å, 4 Ti at 2.66 Å and 6 Pt at 3.07 Å", "Pt": "4 Ti at 2.66 Å, 4 Zn at 2.66 Å and 6 Ir at 3.07 Å", "Zn": "4 Ir at 2.66 Å, 4 Pt at 2.66 Å and 6 Ti at 3.07 Å"}, "lowest_mixture_of_other_formulas": [{"formula": "TiIr2Zn", "space_group": "Fm-3m", "share_of_atoms": 0.5, "formation_energy_eV_per_atom": -0.801, "structure_is_from": "the Materials Project"}, {"formula": "TiPt2Zn", "space_group": "I4/mmm", "share_of_atoms": 0.5, "formation_energy_eV_per_atom": -0.906, "structure_is_from": "our own calculations"}], "energy_above_that_mixture_meV_per_atom": 103}, "notes_on_the_results": {"notes": ["Weak moments appear on a coarse mesh of k-points, but not on the finest."]}, "run_times": {"relaxation_and_ground_state": ["The learned potential PET-MAD, first guess at the structure, which DFT may not use (4 atoms): 11 s on 4 vCPUs (AMD EPYC).", "Our DFT code, r²SCAN single point, 11 runs: from 6 s (4 atoms, 8×8×8 k-mesh, light settings) to 34 s (8 atoms, 256 k-points, spin-polarised, light settings) on 4 vCPUs (Intel Xeon), summing to 2.2 min.", "Our DFT code, r²SCAN relaxation, 2 runs (4 atoms, 4 steps): 13 s (9×9×9 k-mesh, spin-polarised) and 19 s (15×15×15 k-mesh) on 4 vCPUs (Intel Xeon).", "Our DFT code, r²SCAN relaxation, 2 runs (4 atoms, 15×15×15 k-mesh, spin-polarised, 4 steps): 15 to 17 s each on 16 vCPUs (Intel Xeon).", "Our DFT code, r²SCAN single point with band energies (4 atoms, 9×9×9 k-mesh, bands at 132 k-points): 25 s on 4 vCPUs (Intel Xeon).", "Our DFT code, r²SCAN single point with density of states (4 atoms, 13×13×13 k-mesh): 19 s on 4 vCPUs (Intel Xeon).", "Our DFT code, r²SCAN+SOC single point with density of states (4 atoms, 13×13×13 k-mesh): 20 s on 16 vCPUs (Intel Xeon).", "Together these used 29 vCPU-minutes."]}}